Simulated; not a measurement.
{"formula": "Na2Hg2IrO6", "space_group": "C2/m", "property": "orbital make-up of the electronic states", "method": {"name": "r²SCAN, with Löwdin's projections of the states", "program": "our DFT code", "known_error": "In our tests on 61 crystals, our DFT code and VASP agreed within 0.05 eV on a centre and 1 point on a share nine times in ten, but another choice of orbitals often changes a share by 10 to 60% of itself, and typically moves a centre by 0.1 eV, or by 0.3 for an early metal's d and 0.7 for a metal's p."}, "notes": ["Our DFT code projects the states on free atoms' orbitals, made orthogonal by Löwdin's method, and our own script averages over energy, so counts and shares are approximate.", "A shell's centre is the mean energy of the middle 80% of its filled states, over all its element's atoms, and its marks are the means around their 10% and 90% points. Its count includes its share of the bonds, so a formally empty shell has one too.", "What a shell has below the lowest energy that is counted, as in the 2s bands of N, O and F, is left out, so its count can be short.", "Energies are from the valence-band top, and states are counted down to −12 eV, or −17 for Hg 5d. A shell may have gaps between its marks, so its centre is a mean and needn't be a level. Weight in a distant band can pull a mark far out, and the centre too.", "The shares of the highest filled and the lowest empty state are means over any states that are degenerate with them. Those within 0.3 eV can differ, since a flatter band nearby can outweigh that state.", "The rest of the states lies in shells that aren't named, such as most elements' outer s, or in no orbital, as between the atoms. Most metals' empty p shells aren't projected on, so their neighbours' counts and shares take in part of that weight.", "These states are calculated without spin–orbit coupling, which would split Hg 5d and Ir 5d.", "The remaining notes are on the crystal's structure and ground state.", "With spin–orbit coupling a gap in r²SCAN is usually too narrow, so it needn't be nearer the real one than the gap without.", "The magnetic orders were compared without spin–orbit coupling, which is strong on Ir, and can change which is lowest.", "r²SCAN can choose the wrong magnetic order, or give one to a crystal that really has none."], "caution": "The crystal's structure or ground state is in some doubt; see the notes after the results.", "values": {"filled_shells": {"Hg 5d": {"electrons_per_atom": 9.7, "centre_eV": -6.28, "lower_mark_eV": -7.3, "upper_mark_eV": -4.3}, "Ir 5d": {"electrons_per_atom": 6.1, "centre_eV": -4.48, "lower_mark_eV": -7.0, "upper_mark_eV": -0.2}, "O 2p": {"electrons_per_atom": 5.0, "centre_eV": -2.76, "lower_mark_eV": -6.3, "upper_mark_eV": -0.8}}, "shares_within_0.3_eV_of_the_valence_band_top_percent": {"O 2p": 59, "Ir 5d": 35, "Hg 5d": 2, "the rest": 4}, "shares_within_0.3_eV_of_the_conduction_band_bottom_percent": {"Ir 5d": 48, "O 2p": 46, "Hg 5d": 1, "the rest": 5}, "shares_of_the_highest_filled_state_percent": {"O 2p": 61, "Ir 5d": 34, "Hg 5d": 2, "the rest": 3}, "shares_of_the_lowest_empty_state_percent": {"Ir 5d": 50, "O 2p": 42, "Hg 5d": 1, "the rest": 7}}, "structure": {"cell": {"a": 5.775, "b": 9.942, "c": 5.861, "beta": 92.13}, "sites": [["Na", "4g", 0, 0.3393, 0], ["Hg", "4h", 0, 0.1539, 0.5], ["Ir", "2a", 0, 0, 0], ["O", "4i", 0.2578, 0, 0.8179], ["O", "8j", 0.1435, 0.1439, 0.1918]], "relaxed_in": "r²SCAN", "starting_structure": "a calculated one from the Alexandria database"}, "ground_state": {"method": "r²SCAN", "program": "our DFT code", "energy_above_hull_meV_per_atom": 26, "magnetic_order": "antiferromagnetic"}, "notes_on_the_results": {"notes": ["The remaining notes are on the crystal's structure and ground state.", "Without a U, the gap in r²SCAN of a compound with moments on an open d shell can be several times too narrow."]}, "run_times": {"this_property": ["Our DFT code, r²SCAN single point with density of states (22 atoms, 96 k-points, 616-point k-mesh for the density of states, spin-polarised): 4.8 min on 16 vCPUs (Intel Xeon)."]}}